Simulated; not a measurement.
{"formula": "Y2MoTe3O12", "space_group": "Pnma", "property": "orbital make-up of the electronic states", "method": {"name": "r²SCAN+rVV10, with Löwdin's projections of the states", "program": "our DFT code", "known_error": "In our tests on 61 crystals, our DFT code and VASP agreed within 0.05 eV on a centre and 1 point on a share nine times in ten, but another choice of orbitals often changes a share by 10 to 60% of itself, and typically moves a centre by 0.1 eV, or by 0.3 for an early metal's d and 0.7 for a metal's p."}, "notes": ["Our DFT code projects the states on free atoms' orbitals, made orthogonal by Löwdin's method, and our own script averages over energy, so counts and shares are approximate.", "A shell's centre is the mean energy of the middle 80% of its filled states, over all its element's atoms, and its marks are the means around their 10% and 90% points. Its count includes its share of the bonds, so a formally empty shell has one too.", "What a shell has below the lowest energy that is counted, as in the 2s bands of N, O and F, is left out, so its count can be short.", "Energies are from the valence-band top, and states are counted down to −12 eV, or −17 for Te 5s. A shell may have gaps between its marks, so its centre is a mean and needn't be a level. Weight in a distant band can pull a mark far out, and the centre too.", "The shares of the highest filled and the lowest empty state are means over any states that are degenerate with them. Those within 0.3 eV can differ, since a flatter band nearby can outweigh that state.", "The rest of the states lies in shells that aren't named, such as most elements' outer s, or in no orbital, as between the atoms. Most metals' empty p shells aren't projected on, so their neighbours' counts and shares take in part of that weight.", "The d shell of Y is wide enough to take in part of the neighbours' states, so its weight in the filled states can be too high.", "These states are calculated without spin–orbit coupling, which would split Te 5p.", "The remaining notes are on the crystal's structure and ground state.", "In a wide-gap oxide of Ti, V, Nb, Ta, Mo or W, the gap in r²SCAN+rVV10 is typically 0 to 15% below the measured edge of absorption, by our tests."], "values": {"filled_shells": {"Y 4d": {"electrons_per_atom": 1.1, "centre_eV": -3.26, "lower_mark_eV": -5.8, "upper_mark_eV": -1.3}, "Mo 4d": {"electrons_per_atom": 3.4, "centre_eV": -4.48, "lower_mark_eV": -5.5, "upper_mark_eV": -3.0}, "Te 5s": {"electrons_per_atom": 1.4, "centre_eV": -7.79, "lower_mark_eV": -10.3, "upper_mark_eV": -0.6}, "Te 5p": {"electrons_per_atom": 1.9, "centre_eV": -4.21, "lower_mark_eV": -6.0, "upper_mark_eV": -1.1}, "O 2p": {"electrons_per_atom": 4.9, "centre_eV": -2.65, "lower_mark_eV": -5.3, "upper_mark_eV": -0.9}}, "shares_within_0.3_eV_of_the_valence_band_top_percent": {"O 2p": 72, "Te 5s": 12, "Te 5p": 11, "Y 4d": 2, "Mo 4d": 1, "the rest": 3}, "shares_within_0.3_eV_of_the_conduction_band_bottom_percent": {"Mo 4d": 49, "O 2p": 31, "Te 5p": 10, "Y 4d": 3, "the rest": 6}, "shares_of_the_highest_filled_state_percent": {"O 2p": 78, "Te 5s": 10, "Te 5p": 8, "Y 4d": 1, "the rest": 2}, "shares_of_the_lowest_empty_state_percent": {"Mo 4d": 45, "O 2p": 27, "Te 5p": 15, "Y 4d": 4, "the rest": 9}}, "structure": {"cell": {"a": 17.364, "b": 11.098, "c": 5.189}, "sites": [["Y", "8d", 0.0609, 0.0777, 0.2467], ["Mo", "4c", 0.1772, 0.25, 0.7349], ["Te", "4c", 0.4515, 0.25, 0.7807], ["Te", "8d", 0.1709, 0.5863, 0.7279], ["O", "4c", 0.0377, 0.25, 0.4885], ["O", "4c", 0.1197, 0.25, 0.0234], ["O", "4c", 0.2703, 0.25, 0.849], ["O", "4c", 0.3587, 0.25, 0.354], ["O", "8d", 0.0104, 0.6151, 0.0982], ["O", "8d", 0.071, 0.5633, 0.5832], ["O", "8d", 0.1596, 0.5111, 0.0418], ["O", "8d", 0.1716, 0.1181, 0.5354]], "relaxed_in": "r²SCAN+rVV10", "starting_structure": "a measured one from the Crystallography Open Database"}, "ground_state": {"method": "r²SCAN+rVV10", "program": "our DFT code", "energy_above_hull_meV_per_atom": 0, "magnetic_order": "none"}, "run_times": {"this_property": ["Our DFT code, r²SCAN+rVV10 single point with density of states (72 atoms, 45 k-points, 220-point k-mesh for the density of states): 5.6 min on 16 vCPUs (AMD EPYC)."]}}